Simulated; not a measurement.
{"formula": "V5Mn4Ir", "space_group": "P4/mmm", "property": "magnetic moments under pressure", "method": {"name": "r²SCAN, from cells of slightly less and more volume with the shape and atoms relaxed, at 0 K", "program": "dft", "known_error": "In our tests of r²SCAN on three strongly magnetic metals, the net moment's fall with pressure was within 12% of the measured one in two of them, but three times too small in YFe₂, and in 29 crystals whose d ln m/d ln V was 1 or more, another meta-GGA found no magnetic order in half, and typically differed by a factor of two in the rest."}, "notes": ["r²SCAN can give V, Cr or Mn moments that are too large, or that the real metal lacks, and may then make it far too soft. In one test, on ten metals in which a third or more of the atoms were of those elements and had at least 1 μB, three bulk moduli were 24 to 43% below the measured ones, and the rest within 18%.", "The values leave out spin–orbit coupling.", "The remaining notes are on the crystal's structure and ground state.", "r²SCAN can give a metal moments that are too large, or that the real one lacks, and can choose the wrong order.", "r²SCAN's large moments on V made several metals' volumes over 5% too large in our tests."], "values": {"log_moment_slope_with_log_volume": 1.87, "hydrostatic_bulk_modulus_GPa": 110}, "structure": {"cell": {"a": 2.97, "c": 15.245}, "sites": [["V", "1a", 0, 0, 0], ["V", "2g", 0, 0, 0.1977], ["V", "2g", 0, 0, 0.3943], ["Mn", "2h", 0.5, 0.5, 0.0985], ["Mn", "2h", 0.5, 0.5, 0.2949], ["Ir", "1d", 0.5, 0.5, 0.5]], "relaxed_in": "r²SCAN", "starting_structure": "a calculated one from the Alexandria database"}, "ground_state": {"method": "r²SCAN", "program": "dft", "energy_above_hull_meV_per_atom": 61, "magnetic_order": "ferrimagnetic"}, "notes_on_the_results": {"notes": ["With 2% less and more volume (steps of 0.02 in ln V), and the shape and atoms relaxed, in the same magnetic order, the pressure changes by +2.24 and −2.15 GPa, which is a bulk modulus of 110 GPa. Each 1% of volume changes a by 0.31% and c by 0.37%.", "The integral of the spin density's size, which is 2.30 μB per atom, changes by −3.95% when squeezed and by +3.55% when stretched, so d ln m/d ln V is 1.87. The net moment changes by +0.107 and −0.088 μB per formula unit."]}, "run_times": {"this_property": ["r²SCAN relaxation in a fixed cell, 7 runs (10 atoms, 676 k-points, spin-polarised): from 18 s (1 step) to 63 s (4 steps) on 16 vCPUs (Intel Xeon), summing to 4.8 min."]}}